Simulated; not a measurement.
{"formula": "BiNi2InO6", "space_group": "R3", "property": "effective masses", "method": {"name": "r²SCAN+U without spin–orbit coupling or phonons, as the bare bands' conductivity masses, averaged over each edge's carriers at 300 K", "program": "The DFT code and BoltzTraP2 26.3.1"}, "notes": ["A carrier's mass is the harmonic mean over directions.", "The distance to the next band is the least at one k-point, among the states within 0.1 eV of the edge.", "A density-of-states mass is that of one band with both spins which would hold as many carriers.", "The moments are held in their order, which a real crystal may have lost at 300 K. Another order, even of nearly the same energy, can halve or double a heavy mass.", "These masses can depend strongly on the U, and with the same U two codes differed by a quarter in one of our tests. Real carriers in such a crystal may hop as small polarons, which are left out.", "Coordinates of k are in the reciprocal axes of the conventional cell.", "The remaining notes are on the crystal's structure and ground state.", "In our tests on oxides of divalent Mn or Ni, the gap in r²SCAN with a U was mostly too narrow, by up to 1.8 eV.", "r²SCAN+U can choose the wrong magnetic order, or give one to a crystal that really has none."], "caution": "Some of these results are doubtful; see the notes after them.", "structure": {"cell": {"a": 5.318, "c": 14.183}, "sites": [["Bi", "3a", 0, 0, 0], ["Ni", "3a", 0, 0, 0.2054], ["Ni", "3a", 0, 0, 0.7039], ["In", "3a", 0, 0, 0.494], ["O", "9b", 0.0382, 0.3579, 0.2731], ["O", "9b", 0.0477, 0.688, 0.7716]], "relaxed_in": "r²SCAN+U (U = 2.4 eV on Ni)", "starting_structure": "a calculated one from the Alexandria database"}, "values": {"electron_mass_mₑ": 0.32, "electron_masses_by_direction_mₑ": {"in the ab plane": 0.32, "along c": 0.33}, "electron_density_of_states_mass_mₑ": 0.26, "effective_density_of_conduction_states_at_300_K_per_cm3": 3.3e+18, "conduction_bottom_at": "Γ", "distance_to_the_next_conduction_band_of_its_spin_eV": 3.57, "distance_to_the_conduction_bottom_of_the_other_spin_eV": 0.02, "hole_mass_mₑ": 5.0, "hole_masses_by_direction_mₑ": {"in the ab plane": 5.7, "along c": 3.9}, "hole_density_of_states_mass_mₑ": 11, "effective_density_of_valence_states_at_300_K_per_cm3": 9.5e+20, "valence_top_at": "zone-boundary point k = (0.5, 0, 0.5)", "distance_to_the_next_valence_band_of_its_spin_eV": 0.0, "distance_to_the_valence_top_of_the_other_spin_eV": 0.01}, "ground_state": {"method": "r²SCAN+U", "program": "dft", "energy_above_hull_meV_per_atom": 0, "magnetic_order": "ferrimagnetic"}, "notes_on_the_results": {"notes": ["The gap of these bands, 0.69 eV, is well under HSE06's, 1.47, but HSE06 can overstate the gaps of such compounds, so either may be the nearer.", "The remaining notes are on the crystal's structure and ground state.", "Its opposed Ni moments are equal, as in an antiferromagnet, and it counts as ferrimagnetic only because no symmetry relates their sites."], "on_the_method": {"known_error": "We have no test on magnets or on bands as narrow as its holes', whose masses depend strongly on the functional and the U, and whose real carriers often hop as small polarons."}}, "run_times": {"this_property": ["r²SCAN+U single point with band energies, 5 runs (10 atoms, 7×7×7 k-mesh, spin-polarised): from 20 s (bands at 78 k-points) to 31 s (bands at 320 k-points) on 16 vCPUs (AMD EPYC), summing to 2.2 min.", "BoltzTraP2, band interpolation and Boltzmann transport (10 atoms, 6 bands, 599 irreducible k-points): 10 s on 4 vCPUs (AMD EPYC).", "Together these used 36 vCPU-minutes."]}}